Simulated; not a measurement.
{"formula": "YAg2BiSe4", "space_group": "P2/m", "property": "effective masses", "method": {"name": "r²SCAN without spin–orbit coupling or phonons, as the bare bands' conductivity masses, averaged over each edge's carriers at 300 K", "program": "The DFT code and BoltzTraP2 26.3.1", "known_error": "Without spin–orbit coupling, masses in compounds of Tl, Pb, Bi, Po or At can be far off, and in our tests on two lead chalcogenides were about four times the measured ones or more."}, "notes": ["A carrier's mass is the harmonic mean over directions.", "The distance to the next band is the least at one k-point, among the states within 0.1 eV of the edge.", "Spin–orbit coupling on its heavy atoms can change the masses markedly.", "Coordinates of k are in the reciprocal axes of the conventional cell.", "The remaining notes are on the crystal's structure and ground state.", "r²SCAN puts Cu's and Ag's filled d levels too high, so such a compound's gap is typically 0.6 to 1.1 eV too narrow, and can close.", "With spin–orbit coupling a gap in r²SCAN is usually too narrow, so it needn't be nearer the real one than the gap without."], "structure": {"cell": {"a": 6.96, "b": 4.157, "c": 7.239, "beta": 110.48}, "sites": [["Ag", "1a", 0, 0, 0], ["Ag", "1f", 0, 0.5, 0.5], ["Y", "1e", 0.5, 0.5, 0], ["Bi", "1g", 0.5, 0, 0.5], ["Se", "2m", 0.2512, 0, 0.7543], ["Se", "2n", 0.2436, 0.5, 0.2412]], "relaxed_in": "r²SCAN", "starting_structure": "a calculated one from the Alexandria database"}, "values": {"electron_mass_mₑ": 0.22, "electron_masses_by_direction_mₑ": {"along b": 0.14, "at 12° from [10−1]": 0.27, "at 14° from [101]": 0.33}, "electron_density_of_states_mass_mₑ": 0.29, "effective_density_of_conduction_states_at_300_K_per_cm3": 4e+18, "conduction_bottom_at": "zone-boundary point k = (0, 0, 0.5)", "distance_to_the_next_conduction_band_eV": 1.16, "hole_mass_mₑ": 0.25, "hole_masses_by_direction_mₑ": {"at 14° from [10−1]": 0.11, "at 16° from [101]": 0.58, "along b": 0.73}, "hole_density_of_states_mass_mₑ": 0.34, "effective_density_of_valence_states_at_300_K_per_cm3": 5e+18, "valence_top_at": "zone-boundary point k = (0, 0.5, 0)", "distance_to_the_next_valence_band_eV": 0.53}, "ground_state": {"method": "r²SCAN", "program": "dft", "energy_above_hull_meV_per_atom": 25, "magnetic_order": "none"}, "run_times": {"this_property": ["r²SCAN single point with band energies, 2 runs (8 atoms, 120 k-points): 13 s (bands at 18 k-points) and 20 s (bands at 78 k-points) on 4 vCPUs (AMD EPYC).", "r²SCAN single point with band energies, 4 runs (8 atoms, 120 k-points): from 11 s (bands at 274 k-points) to 19 s (bands at 257 k-points) on 16 vCPUs (AMD EPYC), summing to 52 s.", "BoltzTraP2, band interpolation and Boltzmann transport (8 atoms, 2 bands, 587 irreducible k-points): 24 s on 4 vCPUs (AMD EPYC).", "Together these used 18 vCPU-minutes."]}}